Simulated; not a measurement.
{"formula": "TaW5Mo2", "space_group": "Pbam", "property": "electric field gradients and quadrupole couplings", "method": {"name": "r²SCAN", "program": "dft", "known_error": "In our tests on 74 crystals, 83 quadrupole couplings of various elements lay typically 10% from the measured ones, and within 25% four times in five, though small ones can be far off."}, "notes": ["The gradients are for atoms at rest. Vzz is the tensor's principal value of largest size. A coupling is the size of eQVzz/h, for the isotope's tabulated quadrupole moment Q (Stone, IAEA, INDC(NDS)-0833, 2021). A site's number counts its element's sites in the structure's order.", "Spin–orbit coupling is left out, which can move the gradients at and beside Ta and W. In our tests it moved some heavy elements' by next to nothing, and Bi's in Bi₂Se₃ by over half.", "We haven't compared a gradient at W1, W2 and W3 with measurement, so the known error doesn't cover it."], "caution": "Some of these results are doubtful; see the notes after them.", "structure": {"cell": {"a": 6.355, "b": 12.72, "c": 3.177}, "sites": [["Ta", "2a", 0, 0, 0], ["W", "2c", 0, 0.5, 0], ["W", "4g", 0.0018, 0.2504, 0], ["W", "4h", 0.2461, 0.6264, 0.5], ["Mo", "4h", 0.2488, 0.374, 0.5]], "relaxed_in": "r²SCAN", "starting_structure": "a calculated one from the Alexandria database"}, "values": {"sites": {"Ta": {"Vzz_1e21_V_per_m2": 5.74, "asymmetry": 0.42, "isotope": "181Ta", "quadrupole_coupling_size_MHz": 440, "highest_NQR_line_MHz": 92.5}, "W1": {"Vzz_1e21_V_per_m2": -7.05, "asymmetry": 0.36}, "W2": {"Vzz_1e21_V_per_m2": -5.44, "asymmetry": 0.4}, "W3": {"Vzz_1e21_V_per_m2": 2.26, "asymmetry": 0.27}, "Mo": {"Vzz_1e21_V_per_m2": -0.68, "asymmetry": 0.54, "Vzz_axis": "at 89° to its shortest bond (to W)", "isotope": "95Mo", "quadrupole_coupling_size_MHz": 0.362, "highest_NQR_line_MHz": 0.103}}}, "ground_state": {"method": "r²SCAN", "program": "dft", "energy_above_hull_meV_per_atom": 6, "magnetic_order": "none"}, "notes_on_the_results": {"notes": ["At Mo, a coarser mesh of k-points changes the gradient by 14%.", "By Löwdin's projections, Mo's d orbitals hold 5.33 electrons, and dxy + dx²−y² − (dxz + dyz)/2 − dz² is +0.06, with z along the axis of Vzz. These counts move charge from anions to cations, so they compare only between sites with like neighbours, and to about 0.03 electron. A positive imbalance makes Vzz more positive, but uneven p orbitals, which aren't counted, often outweigh it.", "At Ta, W1, W2 and W3, a coarser mesh of k-points may change the gradient by up to a quarter, or by 0.04 × 10²¹ V/m² where it is small."]}, "run_times": {"this_property": ["r²SCAN single point with electric field gradients, 2 runs (16 atoms): 15 s (360 k-points) and 21 s (784 k-points) on 16 vCPUs (AMD EPYC).", "r²SCAN single point (16 atoms, 360 k-points): 19 s on 16 vCPUs (AMD EPYC).", "Together these used 15 vCPU-minutes."]}}